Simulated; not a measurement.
{"formula": "Tm3Ir4Ge13", "space_group": "Pm-3n", "property": "orbital make-up of the electronic states", "method": {"name": "r²SCAN, with Löwdin's projections of the states", "program": "our DFT code", "known_error": "In our tests on 61 crystals, our DFT code and VASP agreed within 0.05 eV on a centre and 1 point on a share nine times in ten, but another choice of orbitals often changes a share by 10 to 60% of itself, and typically moves a centre by 0.1 eV, or by 0.3 for an early metal's d and 0.7 for a metal's p."}, "notes": ["Our DFT code projects the states on free atoms' orbitals, made orthogonal by Löwdin's method, and our own script averages over energy, so counts and shares are approximate.", "A shell's centre is the mean energy of the middle 80% of its filled states, over all its element's atoms, and its marks are the means around their 10% and 90% points. Its count includes its share of the bonds, so a formally empty shell has one too.", "Energies are from the Fermi level, and states are counted down to −12 eV, or −17 for Tm 5d, Ge 4s and Ge 4p. A shell may have gaps between its marks, so its centre is a mean and needn't be a level. Weight in a distant band can pull a mark far out, and the centre too.", "Densities of states are of both spins, and are converged to about 5%, except beside narrow peaks and in dips. Those at the Fermi level are averaged over about 0.1 eV, so beside a steep edge they take in its tail.", "The rest of the states lies in shells that aren't named, such as most elements' outer s, or in no orbital, as between the atoms. Most metals' empty p shells aren't projected on, so their neighbours' counts and shares take in part of that weight.", "The d shell of Tm is wide enough to take in part of the neighbours' states, so its weight in the filled states and at the Fermi level can be too high.", "These states are calculated without spin–orbit coupling, which would split Ir 5d.", "The remaining notes are on the crystal's structure and ground state.", "Tm is calculated as trivalent, with its 4f electrons held in the core, so their moment and levels are left out. Its PAW file is pslibrary's, regenerated with an added f projector that was set by agreement with VASP.", "The ground state's values with spin–orbit coupling are our DFT code's without it, plus the changes that VASP finds in r²SCAN, since our DFT code can't add it with our PAW files that hold 4f electrons in the core."], "structure": {"cell": {"a": 8.937}, "sites": [["Tm", "6c", 0.25, 0, 0.5], ["Ir", "8e", 0.25, 0.25, 0.25], ["Ge", "2a", 0, 0, 0], ["Ge", "24k", 0, 0.1439, 0.3077]], "relaxed_in": "r²SCAN", "starting_structure": "a calculated one from the Materials Project"}, "values": {"filled_shells": {"Tm 5d": {"electrons_per_atom": 2.2, "centre_eV": -3.82, "lower_mark_eV": -9.5, "upper_mark_eV": -0.8}, "Ir 5d": {"electrons_per_atom": 8.0, "centre_eV": -3.8, "lower_mark_eV": -6.3, "upper_mark_eV": -1.7}, "Ge 4s": {"electrons_per_atom": 1.4, "centre_eV": -8.75, "lower_mark_eV": -11.7, "upper_mark_eV": -3.1}, "Ge 4p": {"electrons_per_atom": 2.6, "centre_eV": -3.86, "lower_mark_eV": -8.7, "upper_mark_eV": -0.9}}, "states_at_the_fermi_level_per_eV_per_atom": 0.33, "mean_states_per_eV_per_atom_in_ranges_from_the_fermi_level": {"−1.5 to 0 eV": 0.37, "−0.3 to 0 eV": 0.33, "0 to 0.3 eV": 0.25, "0 to 1.5 eV": 0.27}, "shares_at_the_fermi_level_percent": {"Ge 4p": 56, "Tm 5d": 14, "Ir 5d": 14, "Ge 4s": 9, "the rest": 7}, "states_at_the_fermi_level_per_eV_per_atom_of_its_element": {"Tm 5d": 0.31, "Ir 5d": 0.23, "Ge 4s": 0.046, "Ge 4p": 0.28}}, "ground_state": {"method": "r²SCAN", "program": "our DFT code", "energy_above_hull_meV_per_atom": 68, "magnetic_order_without_4f_moments": "none"}, "notes_on_the_results": {"notes": ["Within 1.5 eV of the Fermi level the density of states, per eV and atom and averaged over about 0.1 eV, is highest (0.64) at the lower end of that range. Within 1.5 eV of the Fermi level it is lowest (0.16) at −0.75 eV."]}, "run_times": {"this_property": ["Our DFT code, r²SCAN single point with density of states (40 atoms, 4×4×4 k-mesh, 8×8×8 k-mesh for the density of states): 2.0 min on 16 vCPUs (Intel Xeon)."]}}